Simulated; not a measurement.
{"formula": "CdAu2O4", "space_group": "I4_1/a", "property": "orbital make-up of the electronic states", "method": {"name": "r²SCAN, with Löwdin's projections of the states", "program": "our DFT code", "known_error": "In our tests on 61 crystals, our DFT code and VASP agreed within 0.05 eV on a centre and 1 point on a share nine times in ten, but another choice of orbitals often changes a share by 10 to 60% of itself, and typically moves a centre by 0.1 eV, or by 0.3 for an early metal's d and 0.7 for a metal's p."}, "notes": ["Our DFT code projects the states on free atoms' orbitals, made orthogonal by Löwdin's method, and our own script averages over energy, so counts and shares are approximate.", "A shell's centre is the mean energy of the middle 80% of its filled states, over all its element's atoms, and its marks are the means around their 10% and 90% points. Its count includes its share of the bonds, so a formally empty shell has one too.", "What a shell has below the lowest energy that is counted, as in the 2s bands of N, O and F, is left out, so its count can be short.", "In our tests against measurement (in arXiv:1505.05245 and arXiv:2007.11150), r²SCAN put the d states of Zn and Cd 1.6 to 3.2 eV too high.", "Energies are from the valence-band top, and states are counted down to −12 eV, or −17 for Cd 4d. A shell may have gaps between its marks, so its centre is a mean and needn't be a level. Weight in a distant band can pull a mark far out, and the centre too.", "The shares of the highest filled and the lowest empty state are means over any states that are degenerate with them. Those within 0.3 eV can differ, since a flatter band nearby can outweigh that state.", "The rest of the states lies in shells that aren't named, such as most elements' outer s, or in no orbital, as between the atoms. Most metals' empty p shells aren't projected on, so their neighbours' counts and shares take in part of that weight.", "These states are calculated without spin–orbit coupling, which would split Au 5d.", "The remaining notes are on the crystal's structure and ground state.", "The gap of an oxide of Zn, Cd, In or tetravalent Sn in r²SCAN is often half the real one."], "values": {"filled_shells": {"Cd 4d": {"electrons_per_atom": 9.9, "centre_eV": -6.67, "lower_mark_eV": -7.3, "upper_mark_eV": -5.3}, "Au 5d": {"electrons_per_atom": 8.8, "centre_eV": -4.15, "lower_mark_eV": -6.8, "upper_mark_eV": -1.2}, "O 2p": {"electrons_per_atom": 5.0, "centre_eV": -3.29, "lower_mark_eV": -6.9, "upper_mark_eV": -0.8}}, "shares_within_0.3_eV_of_the_valence_band_top_percent": {"O 2p": 68, "Au 5d": 26, "Cd 4d": 4, "the rest": 2}, "shares_within_0.3_eV_of_the_conduction_band_bottom_percent": {"O 2p": 47, "Au 5d": 42, "the rest": 11}, "shares_of_the_highest_filled_state_percent": {"O 2p": 63, "Au 5d": 31, "Cd 4d": 4, "the rest": 3}, "shares_of_the_lowest_empty_state_percent": {"O 2p": 46, "Au 5d": 44, "Cd 4d": 1, "the rest": 9}}, "structure": {"origin_choice": 2, "cell": {"a": 5.941, "c": 10.09}, "sites": [["Cd", "4a", 0, 0.25, 0.125], ["Au", "8d", 0, 0, 0.5], ["O", "16f", 0.1634, 0.0482, 0.3281]], "relaxed_in": "r²SCAN", "starting_structure": "a guess, made by putting other elements into another crystal's structure, and relaxing or resizing it with learned potentials"}, "ground_state": {"method": "r²SCAN", "program": "our DFT code", "energy_above_hull_meV_per_atom": 0, "magnetic_order": "none"}, "run_times": {"this_property": ["Our DFT code, r²SCAN single point with density of states (14 atoms, 5×5×5 k-mesh, 11×11×11 k-mesh for the density of states): 13 s on 16 vCPUs (AMD EPYC)."]}}